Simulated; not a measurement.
{"formula": "NdPO4", "space_group": "P6_222", "property": "infrared spectrum", "method": {"name": "r²SCAN, from the harmonic vibrations at Γ and the Born charges", "program": "our DFT code", "known_error": "In our tests of r²SCAN on 200 measured infrared and Raman lines of 41 crystals, half of the frequencies were within 1.6% and nine in ten within 7%, soft ones worst, but no intensity was compared with a measurement; none of those tests used our PAW files with 4f in the core."}, "notes": ["By symmetry, the optical modes are 3A1 + 8E2, seen in Raman spectra alone; 4A2, seen in infrared spectra alone; 9E1, seen in both Raman and infrared spectra; and 5B1 + 5B2, seen in neither.", "Only a few kinds of bond are examined in naming a mode's motion, so it may also stretch others.", "The lines are at their harmonic, transverse frequencies. Stability away from Γ wasn't calculated. Intensities are areas, averaged over directions and for a mole of the formula as it's written. A relative one has the largest as 100, and is null where symmetry forbids the line. Brackets give the direction of the field that is absorbed. Only the main shares of the kinetic energy are given.", "The remaining notes are on the crystal's structure and ground state.", "A real form can lie above another if it is made at high pressure or temperature. DFT can also misrank two forms, as r²SCAN puts rutile above anatase, and hcp Co above bcc.", "Nd is calculated as trivalent, with its 4f electrons held in the core, so their moment and levels are left out. Its PAW file is pslibrary's, regenerated with an added f projector that was set by agreement with VASP.", "The gap in r²SCAN is usually too narrow, but the 4f levels that are left out, above all Pr's and Tb's, can really lie inside a wide gap, and make the real one narrower still."], "values": {"infrared_active_lines": 13, "strongest_line_cm-1": 1003, "its_intensity_km_per_mol": 1805, "total_intensity_km_per_mol": 4528, "highest_polar_longitudinal_frequency_cm-1": 1156, "lines": [{"frequency_cm-1": 27, "symmetry": "B1", "relative_intensity": null, "raman_active": false, "kinetic_energy": "Nd 40%, O 39%, P 21%", "motion": "shifts PO₄ groups"}, {"frequency_cm-1": 111, "symmetry": "B1", "relative_intensity": null, "raman_active": false, "kinetic_energy": "Nd 49%, O 41%"}, {"frequency_cm-1": 114, "symmetry": "E2", "relative_intensity": null, "raman_active": true, "kinetic_energy": "Nd 86%"}, {"frequency_cm-1": 126, "symmetry": "E1 (⊥ c)", "relative_intensity": 0, "raman_active": true, "kinetic_energy": "Nd 84%"}, {"frequency_cm-1": 128, "symmetry": "A2 (∥ c)", "relative_intensity": 0, "raman_active": false, "kinetic_energy": "O 98%", "motion": "turns PO₄ groups"}, {"frequency_cm-1": 140, "symmetry": "B2", "relative_intensity": null, "raman_active": false, "kinetic_energy": "Nd 78%"}, {"frequency_cm-1": 158, "symmetry": "E1 (⊥ c)", "relative_intensity": 7, "raman_active": true, "kinetic_energy": "O 53%, Nd 25%, P 22%", "motion": "shifts PO₄ groups"}, {"frequency_cm-1": 193, "symmetry": "E1 (⊥ c)", "relative_intensity": 0, "raman_active": true, "kinetic_energy": "O 97%", "motion": "turns PO₄ groups"}, {"frequency_cm-1": 195, "symmetry": "E2", "relative_intensity": null, "raman_active": true, "kinetic_energy": "O 94%", "motion": "turns PO₄ groups"}, {"frequency_cm-1": 210, "symmetry": "A2 (∥ c)", "relative_intensity": 25, "raman_active": false, "kinetic_energy": "O 50%, Nd 38%", "motion": "shifts PO₄ groups"}, {"frequency_cm-1": 211, "symmetry": "B2", "relative_intensity": null, "raman_active": false, "kinetic_energy": "O 92%", "motion": "turns PO₄ groups"}, {"frequency_cm-1": 229, "symmetry": "E1 (⊥ c)", "relative_intensity": 6, "raman_active": true, "kinetic_energy": "O 72%, P 15%", "motion": "stretches Nd–O"}, {"frequency_cm-1": 241, "symmetry": "E2", "relative_intensity": null, "raman_active": true, "kinetic_energy": "O 71%, P 20%", "motion": "shifts PO₄ groups"}, {"frequency_cm-1": 244, "symmetry": "B1", "relative_intensity": null, "raman_active": false, "kinetic_energy": "O 87%", "motion": "turns PO₄ groups"}, {"frequency_cm-1": 257, "symmetry": "E1 (⊥ c)", "relative_intensity": 21, "raman_active": true, "kinetic_energy": "O 74%, Nd 15%", "motion": "stretches Nd–O"}, {"frequency_cm-1": 268, "symmetry": "B2", "relative_intensity": null, "raman_active": false, "kinetic_energy": "O 60%, P 27%", "motion": "shifts PO₄ groups"}, {"frequency_cm-1": 370, "symmetry": "E2", "relative_intensity": null, "raman_active": true, "kinetic_energy": "O 100%", "motion": "bends PO₄ groups"}, {"frequency_cm-1": 415, "symmetry": "A1", "relative_intensity": null, "raman_active": true, "kinetic_energy": "O 100%", "motion": "bends PO₄ groups"}, {"frequency_cm-1": 466, "symmetry": "A1", "relative_intensity": null, "raman_active": true, "kinetic_energy": "O 100%", "motion": "bends PO₄ groups"}, {"frequency_cm-1": 504, "symmetry": "E2", "relative_intensity": null, "raman_active": true, "kinetic_energy": "O 100%", "motion": "bends PO₄ groups"}, {"frequency_cm-1": 521, "symmetry": "E1 (⊥ c)", "relative_intensity": 10, "raman_active": true, "kinetic_energy": "O 74%, P 26%", "motion": "bends PO₄ groups"}, {"frequency_cm-1": 541, "symmetry": "B1", "relative_intensity": null, "raman_active": false, "kinetic_energy": "O 74%, P 26%", "motion": "bends PO₄ groups"}, {"frequency_cm-1": 564, "symmetry": "B2", "relative_intensity": null, "raman_active": false, "kinetic_energy": "O 77%, P 22%", "motion": "bends PO₄ groups"}, {"frequency_cm-1": 578, "symmetry": "E1 (⊥ c)", "relative_intensity": 0, "raman_active": true, "kinetic_energy": "O 75%, P 24%", "motion": "bends PO₄ groups"}, {"frequency_cm-1": 617, "symmetry": "A2 (∥ c)", "relative_intensity": 14, "raman_active": false, "kinetic_energy": "O 68%, P 31%", "motion": "bends PO₄ groups"}, {"frequency_cm-1": 631, "symmetry": "E2", "relative_intensity": null, "raman_active": true, "kinetic_energy": "O 69%, P 31%", "motion": "bends PO₄ groups"}, {"frequency_cm-1": 979, "symmetry": "E2", "relative_intensity": null, "raman_active": true, "kinetic_energy": "O 100%", "motion": "stretches P–O symmetrically"}, {"frequency_cm-1": 993, "symmetry": "A1", "relative_intensity": null, "raman_active": true, "kinetic_energy": "O 100%", "motion": "stretches P–O symmetrically"}, {"frequency_cm-1": 1003, "symmetry": "B1", "relative_intensity": null, "raman_active": false, "kinetic_energy": "O 58%, P 42%", "motion": "stretches P–O antisymmetrically"}, {"frequency_cm-1": 1003, "symmetry": "E1 (⊥ c)", "relative_intensity": 100, "raman_active": true, "kinetic_energy": "O 58%, P 42%", "motion": "stretches P–O antisymmetrically"}, {"frequency_cm-1": 1050, "symmetry": "E1 (⊥ c)", "relative_intensity": 8, "raman_active": true, "kinetic_energy": "O 60%, P 40%", "motion": "stretches P–O antisymmetrically"}, {"frequency_cm-1": 1054, "symmetry": "B2", "relative_intensity": null, "raman_active": false, "kinetic_energy": "O 58%, P 42%", "motion": "stretches P–O antisymmetrically"}, {"frequency_cm-1": 1057, "symmetry": "A2 (∥ c)", "relative_intensity": 59, "raman_active": false, "kinetic_energy": "O 56%, P 44%", "motion": "stretches P–O antisymmetrically"}, {"frequency_cm-1": 1105, "symmetry": "E2", "relative_intensity": null, "raman_active": true, "kinetic_energy": "O 59%, P 41%", "motion": "stretches P–O antisymmetrically"}]}, "structure": {"cell": {"a": 7.13, "c": 6.357}, "sites": [["Nd", "3c", 0.5, 0, 0], ["P", "3d", 0.5, 0, 0.5], ["O", "12k", 0.137, 0.4464, 0.3152]], "relaxed_in": "r²SCAN", "starting_structure": "a calculated one from the Materials Project"}, "ground_state": {"method": "r²SCAN", "program": "our DFT code", "energy_above_hull_meV_per_atom": 35, "magnetic_order_without_4f_moments": "none"}, "notes_on_the_results": {"notes": ["The Born charges, as means over directions and each element's atoms, are 3.98 for Nd, 3.50 for P and −1.87 for O. A line's dipole needn't follow from the mean Born charges, since their principal values run from 2.98 to 4.78 for Nd, from 2.69 to 4.18 for P and from −2.82 to −0.92 for O.", "The remaining notes are on the crystal's structure and ground state.", "The crystal lies 35 meV per atom above another structure of this formula, a measured one (COD 9001650) in space group P2_1/c."]}, "run_times": {"this_property": ["Our DFT code, r²SCAN DFPT Γ-point phonons, permittivity and Born charges with their ground state (18 atoms, 4×4×4 k-mesh): 3.4 min on 16 vCPUs (AMD EPYC)."]}}